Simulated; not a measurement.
{"formula": "MgZnSe2", "space_group": "P-4m2", "property": "a dopant's or impurity's charge states, levels and formation energy", "of": {"defect": "H on Se's site"}, "series": ["Guests on Se's site in MgZnSe2 (P-4m2)", "H on Se's site in different crystals"], "results": {"r²SCAN+rVV10": {"method": {"name": "r²SCAN+rVV10 supercell at one k-point, searched from several starting structures in PBEsol, corrected for its size, and set against HSE06's band edges, with the energies of the states that are stable or nearly so from a larger supercell of 96 atoms", "program": "VASP 6.6.1 for the supercells and the alignment of the band edges, and our DFT code for the host's permittivities, gap in HSE06 and competing phases, with our own scripts for the search, the relaxations and the size correction", "known_error": "As it's run here, 16 levels of single donors were 0.12 eV from measured ones on average, or 39% of their mean depth. It gave no value for 4 more, which may be the harder ones. The tests of the method as it's run here weren't blind: the calculation, and our rules for which values count, were refined after results on those cases had been seen, though nothing was fitted to them. With earlier builds and no larger supercell, a blind test missed our pass mark on 20 donors, whose depths were 0.15 eV from measured ones on average (75% of the mean depth). Formation energies were checked only for 8 interstitial 3d metals in Si, and were 0.43 eV (16%) from measured ones on average, and mostly too low.", "formation_energies": "They are VASP's, all lowered by 0.01 eV, which is our DFT code's difference from it on single points at a charge of +1, each with its own elements. That is because VASP's PAW files here are lighter."}, "values": {"host_band_gap_in_HSE06_eV": 2.94, "stable_charges": [1, -1], "transition_levels": [{"charges": "+1/-1", "above_valence_band_eV": 2.41, "below_conduction_band_eV": 0.53}], "formation_energy_with_fermi_level_at_valence_band_top_eV": {"+1": 0.48, "-1": 5.31, "-2": 9.04}, "formation_energy_with_fermi_level_in_mid_gap_eV": 1.96, "growth_for_these_energies": {"favours_the_defect": "most", "chemical_potentials_from_elements_at_0_K_eV": {"H": -0.71, "Se": -1.66}, "in_equilibrium_with": ["the phases into which the crystal would decompose, in its place", "H₂ gas at 1000 K and 1 bar", "elemental Zn", "solid ZnSe from the Materials Project"]}}, "bader_charges": {"method": "Bader's partition of r²SCAN+rVV10's density in our DFT code, on VASP's structures and spins, in units of e. They are usually much smaller than formal charges.", "by_the_cell's_charge": {"+1": {"guest": -0.82, "atom_that_it_replaces": -1.25, "nearest_neighbours": [{"element": "Mg", "count": 2, "mean_charge": 1.65, "in_the_perfect_crystal": 1.65}]}, "−1": {"guest": -0.84, "atom_that_it_replaces": -1.25, "nearest_neighbours": [{"element": "Mg", "count": 2, "mean_charge": 1.65, "in_the_perfect_crystal": 1.65}]}}}, "second_code": {"method": "Our DFT code repeated the stable states in r²SCAN+rVV10 as single points on VASP's structures and spins, with its own PAW files and its own energies of the elements. It then searched each for a lower electronic state, with the spin free and the atoms held. The structures, the band edges, any change in a larger supercell and any hydrogen-like estimate are taken from the first calculation, so those aren't checked.", "levels_above_valence_band": {"(+1/−1)": {"VASP_eV": 2.41, "dft_eV": 2.43, "difference_as_percent_of_the_gap": 0.4}}, "formation_energy_from_the_elements_in_mid_gap": {"VASP_eV": 2.92, "dft_eV": 2.9, "difference_as_percent": -0.5}, "search_by_charge": {"+1": "It found no state more than 0.05 eV lower.", "−1": "It found no state more than 0.05 eV lower."}}, "g0w0": {"method": "Our DFT code ran G₀W₀ from r²SCAN, without spin–orbit coupling, on the host's own cell, with a k-mesh of 4×4×3, and on the defect's closed shells, with the supercell's 48 sites and one k-point. A closed shell's quasiparticle gives the level with the atoms held, and our own code corrects that for the cell's size, taking its charge as a point. VASP's energy of the relaxation that follows is added where an electron leaves, and subtracted where one arrives. A level that takes several electrons at once is the mean of its steps. These levels weren't converged in the cell's size or checked against measurements, and a d or f level can depend strongly on the functional from which G₀W₀ starts.", "host's_gap_eV": 3.52, "levels": {"(+1/−1)": {"r²SCAN+rVV10's_level_as_percent_of_HSE06's_gap": 82, "G₀W₀'s_level_above_its_valence_band_eV": 2.84, "as_percent_of_its_gap": 81, "steps": [{"from_charge": 1, "to_charge": 0, "G₀W₀'s_level_with_the_atoms_held_eV": 3.97, "r²SCAN+rVV10's_relaxation_energy_eV": 0.72, "change_in_a_larger_supercell_eV": -0.08}, {"from_charge": -1, "to_charge": 0, "G₀W₀'s_level_with_the_atoms_held_eV": 1.41, "r²SCAN+rVV10's_relaxation_energy_eV": 0.96, "change_in_a_larger_supercell_eV": 0.16}]}}}}, "HSE06": {"method": {"name": "HSE06 supercell at one k-point, with the atoms relaxed from where r²SCAN+rVV10 left them after a search in PBEsol, and corrected for its size, with r²SCAN+rVV10's changes of energy in a larger supercell of 96 atoms", "program": "Our DFT code, after the semilocal runs in VASP 6.6.1, with our own scripts for the search, the relaxations and the size correction", "known_error": "As it's run here, 19 levels of single donors were 0.10 eV from measured ones on average, or 32% of their mean depth. It gave no value for 1 more, which may be the harder ones. The tests of the method as it's run here weren't blind: the calculation, and our rules for which values count, were refined after results on those cases had been seen, though nothing was fitted to them. With an earlier build of VASP, no larger supercell and the atoms held, a blind test missed our pass mark on 20 donors, whose depths were 0.13 eV from measured ones on average (59% of the mean depth)."}, "values": {"host_band_gap_eV": 2.94, "stable_charges": [1, -1], "transition_levels": [{"charges": "+1/-1", "above_valence_band_eV": 2.51, "below_conduction_band_eV": 0.43}]}}, "DD-RSH-CAM": {"method": {"name": "DD-RSH-CAM supercell at one k-point, with the atoms relaxed from where r²SCAN+rVV10 left them after a search in PBEsol, and corrected for its size, with r²SCAN+rVV10's changes of energy in a larger supercell of 96 atoms", "program": "Our DFT code, after the semilocal runs in VASP 6.6.1, with our own scripts for the search, the relaxations and the size correction", "known_error": "As it's run here, 20 levels of single donors were 0.15 eV from measured ones on average, or 50% of their mean depth, and mostly too deep. The tests of the method as it's run here weren't blind: the calculation, and our rules for which values count, were refined after results on those cases had been seen, though nothing was fitted to them. With an earlier build of VASP, no larger supercell and the atoms held, a blind test missed our pass mark on 17 donors, whose depths were 0.19 eV from measured ones on average (79% of the mean depth)."}, "values": {"host_band_gap_eV": 3.75, "stable_charges": [1, -1], "transition_levels": [{"charges": "+1/-1", "above_valence_band_eV": 2.97, "below_conduction_band_eV": 0.79}]}}}, "agreement": "The functionals r²SCAN+rVV10, HSE06 and DD-RSH-CAM agree that this defect can turn positive (a donor level) or negative (an acceptor level), and that it is stable at a charge of +1 and −1. A level counts here however deep it is, and needn't dope the crystal. The one level that can be compared is (+1/−1): r²SCAN+rVV10, HSE06 and DD-RSH-CAM put it 82%, 85% and 79% of the way up their gaps, and differ by 6% of the gap. These results aren't independent: the hybrids start from r²SCAN+rVV10's structures and spins, or from each other's, and try no other charge, and r²SCAN+rVV10 takes HSE06's band edges.", "formation_energy_from_the_elements_in_mid_gap": {"about": "The guest comes from its element at 0 K, and any atom that it replaces returns to its own, so no compound limits their chemical potentials. The Fermi level is in the middle of HSE06's gap, and each method has its own lowest charge there. The elements have r²SCAN's structures and magnetic orders in each method, but for weak moments and moves worth under 0.05 eV, and any change that r²SCAN found in a larger supercell is added in each. Unless it's noted otherwise, the r²SCAN and rev-vdW-DF2 values are VASP's, shifted by our DFT code's difference from it on single points in r²SCAN. The HSE06 value comes from the same code and supercells as its levels, with no dispersion forces. The rev-vdW-DF2 value comes from single points in VASP on r²SCAN's structures and spins, at each charge within 0.5 eV of the lowest in r²SCAN. HSE06's and rev-vdW-DF2's formation energies haven't been checked against measurements.", "r²SCAN+rVV10": {"program": "VASP, shifted towards our DFT code", "charge": 1, "energy_eV": 2.9}, "HSE06": {"program": "our DFT code", "charge": 1, "energy_eV": 2.71, "by_charge_with_fermi_level_at_valence_band_top_eV": {"+1": 1.23, "−1": 6.26}}, "rev-vdW-DF2": {"program": "VASP, shifted towards our DFT code", "charge": 1, "energy_eV": 2.54}, "agreement": {"on_the_sign": "they agree", "spread_eV": 0.36, "spread_as_percent_of_the_mean_size": 13}}, "explaining_quantities": {"about": "These are for the first supercell, and the charges that came out stable, except those whose energy is only an estimate. Each functional relaxes from the last one's structure, and stops once it's predicted to gain under 8 meV more (16 in r²SCAN, after its first step), so distances may be a few hundredths of an Å off its own minimum, or still the last one's. One k-point can split bonds that should be equal, by as much as 6% for a soft centre in a narrow gap, and so a splitting of that size doesn't show a real distortion. A guest's move off its site may be false too. Orbitals are Kohn–Sham ones at the supercell's one k-point, which misses the band edges, and count from that functional's own valence-band top with no correction for the cell's charge, so they aren't transition levels. The nearest atoms needn't all be bonded.", "host_band_edges_on_r²SCAN+rVV10's_structure_with_the_mean_potentials_aligned": {"r²SCAN+rVV10": {"valence_band_top_eV": 0.0, "conduction_band_bottom_eV": 2.42}, "HSE06": {"valence_band_top_eV": -0.35, "conduction_band_bottom_eV": 2.6}}, "host_static_permittivity_in_r²SCAN_principal_values": [7.8, 8.1, 8.1], "r²SCAN+rVV10": {"moments_and_shares": "within VASP's atomic spheres", "nearest_atoms_of_the_replaced_atom_Å": {"Zn": [2.46, 2.47], "Mg": [2.55, 2.55]}, "by_charge": {"+1": {"nearest_atoms_Å": {"Mg": [1.91, 1.91], "Zn": [3.53], "Se": [3.64]}, "guest_off_its_site_Å": 0.79, "largest_move_of_a_host_atom_Å": 0.66, "the_cell's_moment_μB": 0, "highest_filled_orbital": {"eV": -0.25, "percent_on_the_guest": 0}, "lowest_empty_orbital": {"eV": 3.18, "percent_on_the_guest": 0}}, "-1": {"no_atom_moved_in_this_functional": true, "nearest_atoms_Å": {"Mg": [1.82, 1.82], "Zn": [3.15, 3.17]}, "guest_off_its_site_Å": 1.41, "largest_move_of_a_host_atom_Å": 0.84, "the_cell's_moment_μB": 0, "highest_filled_orbital": {"eV": 0.8, "percent_on_the_guest": 4}, "lowest_empty_orbital": {"eV": 3.29, "percent_on_the_guest": 0}}}}, "HSE06": {"moments_and_shares": "Hirshfeld's and Voronoi's, in our DFT code", "nearest_atoms_of_the_replaced_atom_Å": {"Zn": [2.47, 2.47], "Mg": [2.54, 2.54]}, "by_charge": {"+1": {"nearest_atoms_Å": {"Mg": [1.87, 1.87], "Zn": [3.54], "Se": [3.61]}, "guest_off_its_site_Å": 0.82, "largest_move_of_a_host_atom_Å": 0.66, "the_cell's_moment_μB": 0, "highest_filled_orbital": {"eV": -0.27, "percent_on_the_guest": 0}, "lowest_empty_orbital": {"eV": 3.76, "percent_on_the_guest": 5}}, "-1": {"nearest_atoms_Å": {"Mg": [1.79, 1.79], "Zn": [3.19, 3.19]}, "guest_off_its_site_Å": 1.43, "largest_move_of_a_host_atom_Å": 0.82, "the_cell's_moment_μB": 0, "highest_filled_orbital": {"eV": 0.92, "percent_on_the_guest": 7}, "lowest_empty_orbital": {"eV": 3.88, "percent_on_the_guest": 5}}}}, "DD-RSH-CAM": {"moments_and_shares": "Hirshfeld's and Voronoi's, in our DFT code", "nearest_atoms_of_the_replaced_atom_Å": {"Zn": [2.48, 2.48], "Mg": [2.54, 2.54]}, "by_charge": {"+1": {"nearest_atoms_Å": {"Mg": [1.87, 1.87], "Zn": [3.51], "Se": [3.61]}, "guest_off_its_site_Å": 0.8, "largest_move_of_a_host_atom_Å": 0.64, "the_cell's_moment_μB": 0, "highest_filled_orbital": {"eV": -0.28, "percent_on_the_guest": 0}, "lowest_empty_orbital": {"eV": 4.51, "percent_on_the_guest": 7}}, "-1": {"nearest_atoms_Å": {"Mg": [1.78, 1.78], "Zn": [3.2, 3.21]}, "guest_off_its_site_Å": 1.43, "largest_move_of_a_host_atom_Å": 0.8, "the_cell's_moment_μB": 0, "highest_filled_orbital": {"eV": 1.17, "percent_on_the_guest": 7}, "lowest_empty_orbital": {"eV": 4.68, "percent_on_the_guest": 6}}}}}, "structure": {"host": {"relaxed_in": "r²SCAN+rVV10", "relaxed_by": "our DFT code", "cell": {"a": 4.081, "c": 5.816}, "sites": [["Mg", "1a", 0, 0, 0], ["Zn", "1c", 0.5, 0.5, 0.5], ["Se", "2g", 0, 0.5, 0.2628]], "starting_structure": "an ordered model of a disordered alloy, made by putting other elements into a structure from the Materials Project or the Crystallography Open Database and relaxing it with the learned potential PET-OMat"}, "defect_in_r²SCAN+rVV10": {"supercell_vectors_Å": [[-4.081, -8.161, -5.816], [4.081, -8.161, 5.816], [-8.161, 4.081, 5.816]], "the_16_nearest_atoms_from_the_guest_by_charge_Å": {"+1": [["Mg", 0.05, -1.76, -0.74], ["Mg", 0.04, 1.76, -0.73], ["Zn", -2.51, 0.0, 2.49], ["Se", -1.99, -2.03, -2.27], ["Se", -1.98, 2.04, -2.28], ["Se", 2.09, 2.01, -2.23], ["Se", 2.11, -2.02, -2.24], ["Zn", 2.65, 0.01, 2.55], ["Se", 0.09, -3.88, 0.78], ["Se", 0.07, 3.89, 0.79], ["Se", -4.11, 0.01, 0.74], ["Zn", -2.01, 0.0, -3.66], ["Zn", 2.12, 0.0, -3.64], ["Se", 4.22, 0.03, 0.78], ["Se", -1.97, -2.05, 3.56], ["Se", -1.98, 2.05, 3.56]], "-1": [["Mg", -0.02, -1.8, -0.27], ["Mg", -0.02, 1.8, -0.23], ["Zn", 1.21, 0.05, 2.91], ["Zn", -1.28, 0.06, 2.9], ["Se", 2.09, -2.05, -1.68], ["Se", 2.08, 2.08, -1.67], ["Se", -2.09, -2.05, -1.74], ["Se", -2.08, 2.09, -1.72], ["Zn", 2.09, 0.02, -3.02], ["Zn", -2.07, 0.02, -3.06], ["Se", -3.74, 0.02, 1.48], ["Se", 3.77, 0.05, 1.51], ["Se", -0.05, -3.85, 1.35], ["Se", 0.04, 3.91, 1.33], ["Se", 0.02, 0.02, -4.41], ["Mg", -4.04, -1.97, -0.08]]}}}, "notes": {"on all the methods": ["Charges from +1 to −3 were calculated, in a supercell of 48 atoms whose images lie 10.8 Å apart. There, at one mean-value k-point, away from Γ, VASP relaxed 62 defect structures with PBEsol, and then, with r²SCAN+rVV10, the best at each charge that the defect held. A relaxation stops, often at its first step in the second functional, once it is predicted to gain under 4 meV more in the first or 8 meV in the second (16 after its first step), and that gain is counted. One that runs out of steps may have up to 50 meV left. The size correction (after Kumagai and Oba) uses a static permittivity of 7.8 to 8.1 by axis. Of the structures in PBEsol, 28 began from random distortions, at charges of +1, 0 and −1. Where PBEsol left other forms near the best there, the lowest few were relaxed in r²SCAN+rVV10 too. Last, eight in PBEsol began from the best structure of a nearby charge. That stage, with its finds carried to nearby charges, lowered the first supercell's own state by 0.08 eV at 0. Since the first supercell's size can decide between close structures, one more of them, at a charge of −1, was relaxed in r²SCAN+rVV10 in a larger one too. No clearly lower state came of that.", "Only the nearest neighbours are listed, so longer bonds may be left out.", "Every value leaves out spin–orbit coupling, which in r²SCAN+rVV10 narrows the host's gap by 0.12 eV (5%).", "The host was relaxed with its symmetry kept. On a coarser k-mesh that both codes took, VASP's gap with the supercell's PAW files differs from our DFT code's in HSE06 by −0.015 eV (−0.5%), and in DD-RSH-CAM by −0.023 eV (−0.6%).", "DD-RSH-CAM's share of exact exchange comes from the electronic permittivity in r²SCAN, and wasn't made self-consistent. Fitted to the screening in the random-phase approximation on r²SCAN's bands, its inverse range is 1.19 Å⁻¹.", "The search can still miss a lower structure. In 91 settled defects of a random sample, twelve further random starting structures at each charge that they held lowered the least energy at some Fermi level by over 0.1 eV in 11, in r²SCAN's first supercell. The median of those falls was 0.4 eV (17% of the gap), and the largest 1.9 eV. Counting unstable charges too, 27 of 424 states fell by over 0.1 eV. This record's values include no such further random structures.", "At a charge of 0, the stage with random starts replaced the search's earlier state, for a gain of under 0.5 eV. That earlier state didn't go on to any larger supercell or hybrid, where it could be the lower. ", "To scale any error here, 0.1 eV is 3.4% of this crystal's gap in HSE06. The tests and other runs of ours that the methods' notes cite mostly used earlier builds of the programs."], "on r²SCAN+rVV10": ["Aligned by the mean electrostatic potential, HSE06's valence-band top lies 0.35 eV below r²SCAN+rVV10's, and its conduction-band bottom 0.18 eV above r²SCAN+rVV10's, whose gap is 2.42 eV with the supercell's settings. Unless it is said below, a deep level stays put while those edges move, so its depth changes by that edge's shift.", "With r²SCAN+rVV10, VASP also relaxed the states that are stable or nearly so in a larger supercell, of 96 atoms whose images lie 14.2 Å apart, and corrected them likewise. That changed their energies by +0.06 eV at +1, −0.02 eV at 0, +0.07 eV at 0 with the electron trapped and +0.13 eV at −1. The results include those changes, while the structures and the relaxation that follows a capture are the first cell's. Any other charge takes the change of the nearest one that was repeated without a trapped carrier. Counting from the valence-band top, the first cell alone gave (+1/−1) at 2.38 eV.", "The level (+1/−1) takes more than one electron at once (negative U), and there the charge 0 lies 0.16 eV higher with its electron self-trapped (and its self-interaction taken out).", "At a charge of +1, it has 2 Mg at 1.91 Å, where Se had 2 Zn at 2.46 Å and 2 Mg at 2.55 Å (of which 2 Zn are now 3.53 to 3.68 Å away), and lies 0.8 Å off the site. At a charge of −1, it has 2 Mg at 1.82 Å, where Se had 2 Zn at 2.46 Å and 2 Mg at 2.55 Å (of which 2 Zn are now 3.16 Å away), and lies 1.4 Å off the site, and 2 Zn atoms have moved 0.8 Å towards the defect's site.", "These energies put the crystal 29 meV per atom above its competing phases of other formulas, which is within the functional's error, so it is taken as level with them, which narrows the chemical potentials' range or fixes them.", "The following capture's numbers are only for information, and aren't settled, since one of its two states is never stable. At a charge of 0 the defect can capture a hole from the valence-band top, which frees 2.57 eV. The atoms then move, by 6.9 amu^½ Å in mass-weighted distance, and give 1.05 eV to phonons, so the emission peaks at 1.52 eV. Of that relaxation, 0.13 eV is the correction for the cell's size, mostly for the ions' polarisation beyond it. The motion and its forces are only those within the cell. By the forces that set off that motion, the phonons' mean energy is 37 meV, and so the Huang–Rhys factor is 28. That makes the band 0.46 eV wide at half its height in the cold, and 0.59 eV at 300 K. The two states' parabolas cross 0.55 eV up, which is the classical barrier to capture without light. Any error in HSE06's gap passes into these energies. This capture is at the level (+1/0), 2.57 eV above the valence-band top and 0.37 eV below the conduction-band bottom. That isn't among the levels above, since the state at a charge of 0 misses being stable by 0.16 eV where it comes nearest. In that state the electron traps itself. 46% of its orbital is on one Zn, with 32% in all on three Se nearby. The Zn's 3 bonds to Se, of 2.37 Å, lengthen by 0.17 Å. The Zn moves 0.82 Å relative to those neighbours.", "With the Fermi level at the valence-band top, the formation energy is 3.06 eV at a charge of 0 and 13.03 eV at −3. By these runs those charges are never stable, and in a larger cell the defect may not keep −3.", "H₂ is taken as no richer than at 1000 K and 1 bar, and all else is at 0 K.", "HSE06 often makes so wide a gap too narrow, by a few tenths of an eV or, in the widest, by over 2 eV, so levels may lie further from one edge or both than is given, and one just inside the true gap may be missed. The edges' error also passes into the formation energies of charged states, and of those with a shallow or localised carrier.", "The chemical potentials rest on energies at 0 K in r²SCAN+rVV10, by our DFT code, of the elements, the host and any competing phases, each relaxed within its symmetry and searched for lower magnetic states in small cells. Those phases were picked from lists of known and predicted crystals by earlier calculations and learned potentials' estimates, so one may have been missed. Unmeasured cells that seem to be only the host with a little of the guest weren't counted."], "on HSE06": ["Our DFT code then relaxed the perfect cell and six of the defect's structures in HSE06, on the same lattice but without dispersion forces. The perfect cell's atoms moved by up to 0.01 Å, which gained 0.00 eV, and the defect's structures were given the same moves beforehand. The valence-band top and the gap of 2.94 eV are HSE06's by our DFT code for the crystal's own cell, whose atoms were relaxed likewise, but on a k-mesh and with its symmetry kept. That hardly changed the gap.", "At each structure's end our DFT code searched for a lower electronic state, with the net spin free. The atoms were held in that search, so it can miss a state that is lower only once they have moved. For the states that count it found none more than 0.03 eV lower.", "With r²SCAN+rVV10, VASP also relaxed the states that are stable or nearly so in a larger supercell, of 96 atoms whose images lie 14.2 Å apart, and corrected them likewise. That changed their energies by +0.06 eV at +1, +0.07 eV at 0 and +0.13 eV at −1. HSE06 wasn't run in that cell, and its energies at those charges are given the same changes. Any other charge takes the change of the nearest one that was repeated without a trapped carrier. Where its own electron is spread and not trapped, that state takes the change of the one without it.", "As the Fermi level rises through the gap, the defect's charge goes from +1 to −1. (+1/−1) lies 2.51 eV above the valence-band top and 0.43 eV below the conduction-band bottom. It takes more than one electron at once (negative U), and there the charge 0 lies 0.39 eV higher by a hydrogen-like estimate.", "Counting from the valence-band top, the study from r²SCAN+rVV10's energies, in the same gap, has (+1/−1) at 2.41 eV.", "At a charge of +1, it has 2 Mg at 1.87 Å, where Se had 2 Zn at 2.47 Å and 2 Mg at 2.55 Å (of which 2 Zn are now 3.54 to 3.69 Å away), and lies 0.8 Å off the site. At a charge of −1, it has 2 Mg at 1.79 Å, where Se had 2 Zn at 2.47 Å and 2 Mg at 2.55 Å (of which 2 Zn are now 3.19 Å away), and lies 1.4 Å off the site, and 2 Zn atoms have moved 0.8 Å towards the defect's site.", "The defect's own relaxation in HSE06 gained 0.00 eV at +1, 0.00 eV at 0, 0.01 eV at −1, 0.01 eV at −2 and 0.02 eV at −3.", "HSE06 often makes so wide a gap too narrow, by a few tenths of an eV or, in the widest, by over 2 eV, so levels may lie further from one edge or both than is given, and one just inside the true gap may be missed."], "on DD-RSH-CAM": ["Our DFT code then relaxed the perfect cell and six of the defect's structures in DD-RSH-CAM, on the same lattice but without dispersion forces. The perfect cell's atoms moved by up to 0.02 Å, which gained 0.04 eV, and the defect's structures were given the same moves beforehand. The valence-band top and the gap of 3.75 eV are DD-RSH-CAM's by our DFT code for the crystal's own cell, whose atoms were relaxed likewise, but on a k-mesh and with its symmetry kept. That widened the gap by 0.01 eV. DD-RSH-CAM's share of exact exchange falls from 100% at short range to 19% at long range, which is the inverse of the crystal's electronic permittivity, and is half way between at 0.4 Å.", "At each structure's end our DFT code searched for a lower electronic state, with the net spin free. The atoms were held in that search, so it can miss a state that is lower only once they have moved. For the states that count it found none more than 0.03 eV lower.", "With r²SCAN+rVV10, VASP also relaxed the states that are stable or nearly so in a larger supercell, of 96 atoms whose images lie 14.2 Å apart, and corrected them likewise. That changed their energies by +0.06 eV at +1, +0.07 eV at 0 and +0.13 eV at −1. DD-RSH-CAM wasn't run in that cell, and its energies at those charges are given the same changes. Any other charge takes the change of the nearest one that was repeated without a trapped carrier. Where its own electron is spread and not trapped, that state takes the change of the one without it.", "As the Fermi level rises through the gap, the defect's charge goes from +1 to −1. (+1/−1) lies 2.97 eV above the valence-band top and 0.79 eV below the conduction-band bottom. It takes more than one electron at once (negative U), and there the charge 0 lies 0.38 eV higher.", "Counting from the valence-band top, the study from r²SCAN+rVV10's energies, in HSE06's gap of 2.9 eV, has (+1/−1) at 2.41 eV. That puts (+1/−1) 0.53 eV below HSE06's conduction-band bottom.", "At a charge of +1, it has 2 Mg at 1.87 Å, where Se had 2 Zn at 2.47 Å and 2 Mg at 2.54 Å (of which 2 Zn are now 3.51 to 3.67 Å away), and lies 0.8 Å off the site. At a charge of −1, it has 2 Mg at 1.78 Å, where Se had 2 Zn at 2.47 Å and 2 Mg at 2.54 Å (of which 2 Zn are now 3.20 Å away), and lies 1.4 Å off the site, and 2 Zn atoms have moved 0.8 Å towards the defect's site.", "The defect's own relaxation in DD-RSH-CAM gained 0.01 eV at +1, 0.01 eV at 0, 0.02 eV at −1, 0.04 eV at −2 and 0.04 eV at −3.", "The following capture's numbers are only for information, and aren't settled, since one of its two states isn't counted as stable. At a charge of −1 the defect can capture a hole from the valence-band top, which frees 2.59 eV. The atoms then rearrange, by 14.3 amu^½ Å in mass-weighted distance, and give 1.01 eV to phonons, so the emission peaks at 1.57 eV. Of that relaxation, 0.12 eV is the correction for the cell's size, mostly for the ions' polarisation beyond it. The motion and its forces are only those within the cell. An atom moves by 1.5 Å or more, even to the nearest copy of the final structure. Any error in DD-RSH-CAM's gap passes into these energies. So this capture's relaxation probably includes a step from one well to another, which one pair of parabolas doesn't describe, and no phonon energy, Huang–Rhys factor, barrier or width is given. This capture is at the level (0/−1), 2.59 eV above the valence-band top and 1.16 eV below the conduction-band bottom. That isn't among the levels above, since the state at a charge of 0 misses being stable by 0.38 eV where it comes nearest. In that state, with one unpaired electron and 44% of the atoms' spin on one Zn and one Mg, it has 1 Zn at 1.79 Å and 2 Mg at 2.12 to 2.46 Å, where Se had 2 Zn at 2.47 Å and 2 Mg at 2.54 Å (of which 1 Zn is now 3.27 Å away), and lies 0.9 Å off the site."]}, "run_times": ["HSE06 single point, with a search for lower states, in our DFT code (48 atoms): 327 s on 8 vCPUs (Intel Xeon).", "HSE06 relaxation, with a search for lower states, in our DFT code, 7 runs (48 atoms): 195 to 1,263 s each on 8 vCPUs (AMD EPYC, Intel Xeon).", "HSE06 band edges of the host in our DFT code, 2 runs (4 atoms): 20 to 21 s each on 16 vCPUs (AMD EPYC).", "HSE06 relaxation of the host's own cell in our DFT code (4 atoms): 27 s on 8 vCPUs (Intel Xeon).", "DD-RSH-CAM single point, with a search for lower states, in our DFT code, 2 runs (48 atoms): 490 to 1,312 s each on 8 vCPUs (Intel Xeon).", "DD-RSH-CAM relaxation, with a search for lower states, in our DFT code, 8 runs (48 atoms): 410 to 1,711 s each on 8 vCPUs (AMD EPYC, Intel Xeon).", "DD-RSH-CAM band edges of the host in our DFT code, 2 runs (4 atoms): 14 to 24 s each on 16 vCPUs (AMD EPYC, Intel Xeon).", "DD-RSH-CAM relaxation of the host's own cell in our DFT code (4 atoms): 16 s on 8 vCPUs (Intel Xeon).", "HSE06 single point of a reference in our DFT code, 2 runs (2 to 3 atoms): 5 to 26 s each on 8 vCPUs (AMD EPYC).", "r²SCAN+rVV10 single point, with a search for lower states, in our DFT code, 3 runs (48 atoms): 41 to 46 s each on 8 vCPUs (AMD EPYC).", "r²SCAN+rVV10 single point of a reference in our DFT code, 2 runs (2 to 3 atoms): 4 to 6 s each on 8 vCPUs (AMD EPYC, Intel Xeon).", "G₀W₀ of the host in our DFT code (4 atoms): 13 s on 16 vCPUs (AMD EPYC).", "G₀W₀ of a doped supercell in our DFT code, 2 runs (48 atoms): 442 to 444 s each on 16 vCPUs (Intel Xeon)."]}